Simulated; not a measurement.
{"formula": "Ta2AuZn", "space_group": "Cmm2", "property": "Mössbauer parameters", "of": {"nucleus": "197Au"}, "method": {"name": "r²SCAN", "program": "dft", "known_error": "Those of linear gold(I) were 11 to 38% too small, and those of square-planar gold(III) up to 1.9 mm/s off, most of all where the measured one is near zero."}, "notes": ["Spin–orbit coupling is left out, which can move the gradients at and beside Ta and Au. In our tests it moved some heavy elements' by next to nothing, and Bi's in Bi₂Se₃ by over half.", "Where the asymmetry is near 1, the signs and Vzz's axis say little.", "The line was fitted to shifts from −1.47 to +2.45 mm/s, so one outside that range may be further off."], "structure": {"cell": {"a": 3.667, "b": 4.29, "c": 8.532}, "sites": [["Ta", "2a", 0, 0, 0], ["Ta", "2b", 0, 0.5, 0.2654], ["Au", "2a", 0, 0, 0.5217], ["Zn", "2b", 0, 0.5, 0.7563]], "relaxed_in": "r²SCAN", "starting_structure": "a calculated one from the Alexandria database"}, "values": {"sites": {"Au": {"isomer_shift_mm_per_s": null, "quadrupole_splitting_mm_per_s": -0.95, "Vzz_1e21_V_per_m2": -7.85, "asymmetry": 0.95, "Vzz_axis": "along c"}}}, "ground_state": {"method": "r²SCAN", "program": "dft", "energy_above_hull_meV_per_atom": 79, "magnetic_order": "none"}, "notes_on_the_results": {"notes": ["The parameters are for atoms at rest. Velocities are for the γ ray of 77.3 keV. The splitting has the sign of eQVzz, for the ground level's tabulated quadrupole moment Q of +547 mb (Stone, IAEA, INDC(NDS)-0833, 2021).", "At Au the isomer shift comes out as +2.50 mm/s.", "By Löwdin's projections in the DFT code, Au's d orbitals hold 9.65 electrons, and dxy + dx²−y² − (dxz + dyz)/2 − dz² is +0.03, with z along the axis of Vzz. These counts move charge from anions to cations, so they compare only between sites with like neighbours, and to about 0.03 electron. A positive imbalance makes Vzz more positive, but uneven p orbitals, which aren't counted, often outweigh it.", "The isomer shift is against a source in Pt, from the density at the nucleus by a straight line that is fitted to the measured shifts of 12 sites. It misses those by nearly a fifth of their range, so the shift isn't given as a value."]}, "run_times": {"this_property": ["r²SCAN single point with electric field gradients (4 atoms, 15,376 k-points): 2.2 min on 16 vCPUs (Intel Xeon).", "r²SCAN single point with electric field gradients on a coarser k-mesh as a check (4 atoms, 5,808 k-points): 2.9 min on 4 vCPUs (Intel Xeon).", "r²SCAN single point (4 atoms, 3,240 k-points): 61 s on 4 vCPUs (AMD EPYC).", "Together these used 51 vCPU-minutes."]}}